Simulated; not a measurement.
{"formula": "La5IrS4", "space_group": "I4/mmm", "property": "relaxed structure and formation energy", "method": {"name": "r²SCAN+rVV10", "program": "dft", "known_error": "On compounds with a large volume per atom in our tests, it missed measured formation enthalpies by 0.06 eV per atom and volumes by 1.7% on average. Its competing phases and elements may have used one too. Put on one zero, their energies agreed within 0.13 meV per atom in nine of ten, but about one magnetic run in fifty ended in another state."}, "notes": ["A learned potential took the relaxation's first steps, and DFT finished it. No distortion of lower symmetry was looked for, except any that an order of spins or orbitals brings, so the crystal may be unstable against one.", "The values with spin–orbit coupling rest on a further run, with no atom moved. All the others leave it out.", "The hull is built from a list of measured and predicted phases of these elements, in the same method. Most of those were relaxed by a learned potential and then loosely by DFT, which in a few left the potential's cell as it was.", "In our tests the cohesive energies of 22 transition metals missed by 0.4 eV per atom on average, and a compound carries its elements' errors in proportion.", "The states at the Fermi level are averaged over about 0.1 eV.", "A label such as La1 counts that element's sites, in the structure's order.", "The formation energy is relative to double hcp La, fcc Ir and orthorhombic S₈."], "structure": {"cell": {"a": 4.173, "c": 29.325}, "sites": [["La", "2a", 0, 0, 0], ["La", "4e", 0, 0, 0.202], ["La", "4e", 0, 0, 0.4032], ["Ir", "2b", 0, 0, 0.5], ["S", "4e", 0, 0, 0.1018], ["S", "4e", 0, 0, 0.3023]], "relaxed_in": "r²SCAN+rVV10", "before_relaxation": {"source": "a calculated one from the Alexandria database", "space_group": "I4/mmm", "cell": {"a": 4.184, "c": 29.453}, "sites": [["La", "2a", 0, 0, 0], ["La", "4e", 0, 0, 0.2021], ["La", "4e", 0, 0, 0.4023], ["Ir", "2b", 0, 0, 0.5], ["S", "4e", 0, 0, 0.1018], ["S", "4e", 0, 0, 0.302]]}}, "values": {"formation_energy_eV_per_atom": -2.103, "energy_above_hull_meV_per_atom": 20, "cohesive_energy_eV_per_atom": 6.21, "band_gap_eV": 0.0, "states_at_fermi_level_per_eV_per_atom": 0.62, "unenhanced_sommerfeld_coefficient_mJ_per_K2_per_mol_of_atoms": 1.46, "density_g_per_cm3": 6.6, "volume_Å3_per_atom": 25.54, "magnetic_order": "none", "formation_energy_with_spin_orbit_eV_per_atom": -2.094, "band_gap_with_spin_orbit_eV": 0.0, "states_at_fermi_level_with_spin_orbit_per_eV_per_atom": 0.64, "dimensions_of_bonding": 3, "is_polar": false, "nearest_neighbours_Å": {"La–Ir": 2.84, "La–S": 2.94}, "neighbours": {"La1": "4 Ir at 2.95 Å and 2 S at 2.99 Å", "La2": "6 S (2 at 2.94 and 4 at 2.95 Å) [LaS₆ octahedron]", "La3": "1 Ir at 2.84 Å and 5 S (4 at 2.95 and 1 at 2.96 Å)", "Ir": "6 La (2 at 2.84 and 4 at 2.95 Å) [octahedron]", "S1": "6 La (1 at 2.94, 4 at 2.95 and 1 at 2.99 Å)", "S2": "6 La (1 at 2.94, 4 at 2.95 and 1 at 2.96 Å)"}, "lowest_mixture_of_other_formulas": [{"formula": "LaS", "space_group": "Fm-3m", "share_of_atoms": 0.8, "formation_energy_eV_per_atom": -2.466, "structure_is_from": "the Materials Project"}, {"formula": "LaIr", "space_group": "P6_3/mmc", "share_of_atoms": 0.2, "formation_energy_eV_per_atom": -0.748, "structure_is_from": "Alexandria"}], "energy_above_that_mixture_meV_per_atom": 20}, "notes_on_the_results": {"notes": ["Through its 2 S, La1 shares corners with 10 La (La–S–La 87 to 180°). Through its 6 S, La2 shares edges with 12 La, and corners with 6 La (La–S–La 175 to 180°). Through its 5 S, La3 shares edges with 8 La, and corners with 9 La (La–S–La 87 to 180°). That count leaves out Ir.", "Another structure of this formula, one built by analogy with a form of La₅GaS₄, in space group I4/m, lies 3 meV per atom above the crystal, which counts as a tie, and has nearly the same volume.", "The relaxed crystal is itself among the listed phases, one from Alexandria.", "No lower state came from starting with parallel or opposed spins."]}, "run_times": {"relaxation_and_ground_state": ["The learned potential PET-MAD, first guess at the structure, which DFT may not use (10 atoms): 16 s on 4 vCPUs (AMD EPYC).", "r²SCAN+rVV10 single point, 8 runs (10 atoms): from 11 s (200 k-points, light settings) to 25 s (144 k-points, spin-polarised, light settings) on 4 vCPUs (AMD EPYC), summing to 2.5 min.", "r²SCAN+rVV10 single point, 4 runs (20 atoms, spin-polarised, light settings): from 18 s to 39 s (both of those: 72 k-points) on 16 vCPUs (AMD EPYC), summing to 1.8 min.", "r²SCAN+rVV10 relaxation (10 atoms, 243 k-points, 6 steps): 14 s on 16 vCPUs (AMD EPYC).", "r²SCAN+rVV10 single point with band energies (10 atoms, 200 k-points, bands at 106 k-points): 15 s on 16 vCPUs (AMD EPYC).", "r²SCAN+rVV10 single point with density of states (10 atoms, 81 k-points, 648-point k-mesh for the density of states): 9 s on 16 vCPUs (AMD EPYC).", "r²SCAN+rVV10+SOC single point with density of states (10 atoms, 81 k-points, 648-point k-mesh for the density of states): 20 s on 16 vCPUs (AMD EPYC).", "Together these used 54 vCPU-minutes."]}}